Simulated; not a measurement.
{"formula": "KSmHP3O10", "space_group": "P-1", "property": "Bader charges", "method": {"name": "r²SCAN, with Bader's analysis of the density", "program": "our DFT code", "known_error": "In our tests on ten compounds of lanthanides with 4f in the core, our DFT code's charge on the lanthanide was 0.03 to 0.08 e higher than VASP's, and no other element's differed by more."}, "notes": ["Sites are numbered by element in the order of the structure's list, and are given only where an element's atoms differ by 0.05 e or more.", "A Bader charge is not an oxidation state: in a salt it's usually smaller, and in an alloy it also counts how the atoms share the space.", "Our own script averages the atoms' charges, and gives any maximum of the density on a bond between two like atoms of a non-metal or metalloid to those atoms.", "The remaining notes are on the crystal's structure and ground state.", "Sm is calculated as trivalent, with its 4f electrons held in the core, so their moment and levels are left out. Its PAW file is pslibrary's, regenerated with an added f projector that was set by agreement with VASP.", "Sm's empty 4f level may really lie below the conduction band, and narrow the gap.", "The gap in r²SCAN is usually too narrow, unless a real 4f level lies inside it."], "values": {"mean_charges_e": {"K": 0.91, "Sm": 2.36, "H": 0.67, "P": 3.87, "O": -1.56}, "charges_of_unlike_sites_e": {"O1": -1.55, "O2": -1.56, "O3": -1.55, "O4": -1.56, "O5": -1.48, "O6": -1.61, "O7": -1.61, "O8": -1.54, "O9": -1.55, "O10": -1.56}, "mean_basin_volumes_Å3": {"K": 20.9, "Sm": 14.8, "H": 1.4, "P": 2.9, "O": 16.3}}, "structure": {"cell": {"a": 6.961, "b": 7.729, "c": 8.563, "alpha": 73.49, "beta": 73.52, "gamma": 82.51}, "sites": [["K", "2i", 0.2076, 0.2181, 0.038], ["Sm", "2i", 0.2253, 0.1292, 0.5117], ["H", "2i", 0.3137, 0.6974, 0.0792], ["P", "2i", 0.1467, 0.5385, 0.639], ["P", "2i", 0.3286, 0.7291, 0.8152], ["P", "2i", 0.3296, 0.8082, 0.3412], ["O", "2i", 0.0421, 0.3455, 0.3358], ["O", "2i", 0.1348, 0.9277, 0.3699], ["O", "2i", 0.1345, 0.3387, 0.6759], ["O", "2i", 0.1938, 0.891, 0.7622], ["O", "2i", 0.2571, 0.6415, 0.009], ["O", "2i", 0.278, 0.6024, 0.4489], ["O", "2i", 0.2831, 0.564, 0.7514], ["O", "2i", 0.4173, 0.8003, 0.1626], ["O", "2i", 0.4498, 0.2475, 0.2427], ["O", "2i", 0.4644, 0.869, 0.426]], "relaxed_in": "r²SCAN", "starting_structure": "a calculated one from the Materials Project"}, "ground_state": {"method": "r²SCAN", "program": "our DFT code", "energy_above_hull_meV_per_atom": 0, "magnetic_order_without_4f_moments": "none"}, "run_times": {"this_property": ["Our DFT code, r²SCAN single point with Bader charges (32 atoms, 100 k-points): 43 s on 16 vCPUs (AMD EPYC)."]}}